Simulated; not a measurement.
{"formula": "NbCrP", "space_group": "P-62m", "property": "a calculation that gave no result", "of": {"calculation": "magnetocrystalline anisotropy", "settings": {"functional": "r2SCAN", "self-consistent": false}}, "method": {"name": "magnetocrystalline anisotropy, for the crystal as relaxed in r²SCAN", "program": "dft"}, "notes": ["The remaining notes are on the crystal's structure and ground state.", "r²SCAN puts the magnetic metals Cr, Fe and Co too low in energy beside many of their compounds, so one that has been made can seem unstable, most of all where that element is among its competing phases.", "r²SCAN can give a metal moments that are too large, or that the real one lacks, and can choose the wrong order."], "caution": "The crystal's structure or ground state is in some doubt; see the notes after the results.", "structure": {"cell": {"a": 6.364, "c": 3.507}, "sites": [["Nb", "3f", 0.4113, 0, 0], ["Cr", "3g", 0.7542, 0, 0.5], ["P", "1a", 0, 0, 0], ["P", "2d", "1/3", "2/3", 0.5]], "relaxed_in": "r²SCAN", "starting_structure": "a calculated one from the Open Quantum Materials Database"}, "ground_state": {"method": "r²SCAN", "program": "dft", "energy_above_hull_meV_per_atom": 25, "magnetic_order": "antiferromagnetic"}, "notes_on_the_results": {"notes": ["The anisotropy is not settled, since the spins' response to spin–orbit coupling comes out unstable. An unstable response may be the method's fault, or the calculated collinear order may be no minimum.", "The remaining notes are on the crystal's structure and ground state.", "The crystal lies 25 meV per atom above another structure of this formula, one from the Materials Project in space group Pnma.", "A non-collinear magnetic order, of which none was calculated, is likely to be lower.", "In its magnetic order, a distortion strains the crystal by up to 0.3% and shifts atoms by up to 0.03 Å, which is averaged out in the structure that is given."]}, "run_times": {"this_calculation": ["r²SCAN single point with force-theorem magnetic anisotropy, stopped by an error, 3 runs (18 atoms, 162 k-points, spin-polarised): 2.4 to 4.1 min each on 16 vCPUs (AMD EPYC), summing to 8.9 min."]}}